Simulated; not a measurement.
{"formula": "BiFeO3", "space_group": "R3c", "property": "surface energy and band edges", "of": {"face": "(0 0 0 1)", "terminations": ["Fe, with 3 O at 0.90 Å beneath it as cut", "Bi, with 3 O at 0.67 Å beneath it as cut"]}, "method": {"name": "r²SCAN+U (U = 2.5 eV on Fe) on a slab", "program": "dft"}, "notes": ["The cut breaks 11.1 Bi–O (2.28 Å) and 11.1 Fe–O (2.11 Å) bonds per nm², for the two new faces together.", "The slab's two sides differ, so its energy and stress are their means, and any pair of numbers is in the order of the terminations.", "With a U, the d or f electrons at a face may have several states, and no other was sought.", "The slab is bare and stoichiometric. A learned potential (PET-OMat) chose its cut.", "The values leave out spin–orbit coupling.", "The remaining notes are on the crystal's structure and ground state.", "In our tests on oxides, the gap in r²SCAN with a U missed measured ones by 0.5 eV on average, and was about as often too wide as too narrow.", "r²SCAN+U can choose the wrong magnetic order, or give one to a crystal that really has none."], "caution": "Some of these results are doubtful; see the notes after them.", "structure": {"cell": {"a": 5.586, "c": 13.906}, "sites": [["Bi", "6a", 0, 0, 0], ["Fe", "6a", 0, 0, 0.2207], ["O", "18b", 0.1094, 0.352, 0.2854]], "relaxed_in": "r²SCAN+U (U = 2.5 eV on Fe)", "starting_structure": "a measured one from the Crystallography Open Database", "slab": {"atoms": 50, "thickness_A": 23.2, "surface_cell": {"a": 5.59, "b": 5.59, "gamma": 120.0}}}, "values": {"mean_surface_energy_J_per_m2": null, "ionisation_energy_eV": null, "electron_affinity_eV": null}, "ground_state": {"method": "r²SCAN+U", "program": "dft", "energy_above_hull_meV_per_atom": 4, "magnetic_order": "antiferromagnetic"}, "notes_on_the_results": {"notes": ["As cut, the slab has an electric field inside, from a polar cut or from charge that passes between its sides, and it wasn't relaxed. Another termination of this face needn't have one. Such a field tilts a slab's levels, and makes its energy depend on its thickness. So its figures are unreliable, and none is given as a value."], "on_the_method": {"known_error": "None applies, since it gives no value."}}, "run_times": {"this_property": ["The learned potential PET-OMat, first guess at the structure, which DFT may not use (10 atoms): 9 s on 4 vCPUs (AMD EPYC).", "The learned potential PET-OMat, screening and relaxations of candidate slabs, 5 runs (at most 96 atoms): from 46 s (1 face) to 4.1 min (13 faces) on 16 vCPUs (AMD EPYC), summing to 9.6 min.", "r²SCAN+U single point, 16 runs (spin-polarised): from 26 s (20 atoms, 81 k-points) to 10 min (80 atoms, 9 k-points, cell with vacuum) on 16 vCPUs, summing to 61 min.", "r²SCAN+U single point, 5 runs (10 atoms, spin-polarised): from 49 s (108 k-points) to 61 s (96 k-points) on 4 vCPUs (Intel Xeon), summing to 4.8 min.", "r²SCAN+U single point, 2 runs (spin-polarised, cell with vacuum): 20 min (50 atoms, 100 k-points) and 51 min (60 atoms, 70 k-points) on 32 vCPUs (AMD EPYC).", "r²SCAN+U relaxation in a fixed cell, 5 runs (spin-polarised, cell with vacuum): from 5.7 min (30 atoms, 9 k-points, 10 steps) to 43 min (80 atoms, 4 k-points, 20 steps) on 16 vCPUs, summing to 97 min.", "r²SCAN+U single point with band energies, 2 runs (spin-polarised, cell with vacuum): 6.5 min (50 atoms, 16 k-points, bands at 38 k-points) and 10 min (60 atoms, 12 k-points, bands at 29 k-points) on 16 vCPUs (AMD EPYC).", "r²SCAN+U single point with band energies (10 atoms, 4×4×4 k-mesh, bands at 1 k-point, spin-polarised): 18 s on 4 vCPUs (Intel Xeon).", "HSE06 single point with band energies (10 atoms, 4×4×4 k-mesh, bands at 4 k-points, spin-polarised): 47 s on 16 vCPUs (AMD EPYC 9R45).", "HSE06 single point, 2 runs (spin-polarised, cell with vacuum): 22 min (30 atoms, 9 k-points) and 28 min (40 atoms, 6 k-points) on 16 vCPUs (Intel Xeon).", "Together these used 101 vCPU-hours.", "These runs were for 6 cuts of its faces together."]}}